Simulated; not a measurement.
{"material": "amorphous SiO₂/largely crystalline HfO₂ with an oxide layer of Ba", "family": "dipole layers between amorphous silica and largely crystalline hafnia", "design": {"dopant": "Ba", "codopant": null, "share": 50}, "added_cations_1e14_per_cm2": {"Ba": 7.26}, "method": "Learned potentials made this structure. NEP89 quenched the two films, and PET-MAD relaxed them, and then, with every mass set to 25 u, melted the middle of the stack at 5000 K, held it at 3200 K for 4.5 ps, cooled it to 1400 K in 9 ps and then to 100 K, and relaxed it. r²SCAN at 500 eV (PAW, Γ point, dipole correction) then relaxed it for up to 12 steps, towards 0.12 eV/Å. Atoms tagged 0 stayed where the potentials put them, and those tagged 2 moved as one body. The undoped stacks' and crystalline oxides' values were calculated beforehand in the DFT code, with the same PAW files. A threshold shift is the vacuum step of a blank, which is the same stack with a layer of HfO₂, less this stack's.", "check_against_measurements": "This method missed its check: for six elements, differences between mean shifts were 0.32 V off, where 0.25 was allowed and predicting no change gives 0.44. That supports a large change's direction, and not its size. The other quantities are unchecked. No measured shift was compared for Ba.", "limits": "There is no silicon channel, gate metal or fixed charge, and the layer was put at the interface by hand. The potentials have no explicit long-range electrostatics. PET-MAD's energies favour large dipoles more than r²SCAN's do, so it probably exaggerates differences between layers. The slab's free faces can set its gap. The melt's height is fixed by an assumed volume for each oxide, which the added thickness mostly repeats.", "note": "This is one small glass. Its step scatters from glass to glass by 0.6 to 1.2 V, depending on the layer, so only the mean of many is a prediction. A state's shares are as the DFT code divides it among the atoms, and another division would give other shares.", "zero_of_the_shifts": "The blank only adds HfO₂ to HfO₂, which should shift nothing, yet its vacuum step lies 0.26 ± 0.05 V from that of the stack with no layer, for an unknown cause. So the zero of these shifts is unsure by about that much, and those from the blank were mostly more negative than the measured ones.", "threshold_shift_of_all_cells_V": {"mean": -1.329, "standard_error": 0.079, "cells": 126, "mean_from_the_stack_with_no_layer": -1.066}, "r2SCAN": {"vacuum_step_hafnia_less_silica_eV": -0.425, "slab_gap_eV": 3.854, "highest_filled_state_shares": {"Si": 0.03, "O": 0.94, "Hf": 0.0, "Ba": 0.03}, "lowest_empty_state_shares": {"Si": 0.09, "O": 0.61, "Hf": 0.07, "Ba": 0.23}, "threshold_shift_V": -1.416, "largest_force_left_eV_per_angstrom": 0.294, "dopants": {"Ba": {"effective_coordination_number": 5.3, "oxygen_bond_angstrom": 2.662, "share_of_its_oxygens_on_Si": 0.59, "share_of_its_oxygens_on_Hf": 0.48}}, "Si_O_Si_bridges": 42, "oxygens_on_one_Si": 12, "O_O_bonds": 0}, "structure_from_the_learned_potentials": {"cell_angstrom": [10.5, 10.5, 30.0], "elements": "Si O O O O Si Si O O O Si O Si O O Si Si O Si Si O O O O O O O Si O O Si O O O O O O O Si O Si Si O O Si O Si O O O O Si O O O O Si O O O Si O O Si O O Si O O Si Si Si O O O O Hf O O Hf Hf O O O O O Hf O O O O O Hf O O O Hf O O O O O O Hf O O Hf Hf Hf O O O O O Hf O O Hf Hf Hf O O Hf O O Hf O O O O Hf Hf O O Hf O Hf O Hf Hf O Hf Hf O Ba O Ba Ba O O Ba Ba O O O Ba Ba Ba O O", "tags": "1111101001001000110101010100110100111100100110101001001000011110010110111121112112111211121211222122111121221212211111122222212121221122221222221111111111111111", "positions_angstrom": [[2.774, 1.932, 17.007], [7.794, 7.807, 13.126], [1.512, 8.721, 14.44], [9.68, 9.751, 12.596], [1.756, 1.609, 15.815], [1.683, 9.349, 6.106], [9.221, 6.796, 9.808], [3.358, 4.165, 8.702], [4.925, 0.256, 5.863], [8.745, 8.066, 10.709], [9.61, 0.079, 6.29], [5.833, 0.377, 8.33], [0.148, 4.527, 11.038], [0.012, 7.313, 8.982], [5.95, 8.423, 5.534], [5.747, 9.278, 8.6], [8.919, 2.248, 10.098], [3.799, 4.837, 12.453], [7.364, 8.308, 6.378], [7.992, 2.318, 13.087], [2.105, 6.207, 7.949], [2.2, 2.432, 18.496], [8.967, 1.576, 6.112], [3.793, 0.675, 17.167], [4.511, 8.769, 7.655], [5.518, 9.122, 10.168], [7.072, 8.589, 7.961], [4.584, 9.181, 6.06], [9.646, 0.861, 10.556], [3.562, 10.251, 11.633], [1.116, 0.447, 8.411], [0.371, 4.158, 12.546], [8.209, 4.13, 6.802], [3.106, 8.949, 5.383], [10.376, 7.341, 12.829], [3.742, 6.288, 10.197], [10.082, 3.354, 10.045], [5.701, 1.18, 11.185], [8.014, 2.541, 7.034], [8.266, 6.064, 8.703], [9.138, 8.241, 12.284], [0.682, 6.831, 7.577], [0.907, 7.991, 6.499], [1.338, 1.005, 12.106], [5.215, 10.22, 11.373], [1.533, 2.036, 8.396], [10.21, 0.704, 12.075], [8.243, 2.182, 8.606], [1.469, 5.068, 10.248], [2.145, 10.183, 7.418], [6.48, 2.259, 6.626], [2.448, 0.671, 10.934], [10.131, 0.107, 7.848], [10.202, 5.732, 6.921], [3.712, 3.318, 16.804], [7.892, 6.78, 6.209], [8.597, 5.654, 7.153], [3.987, 2.076, 7.436], [8.492, 9.428, 5.97], [2.64, 7.292, 12.458], [3.831, 6.325, 11.875], [5.365, 6.913, 12.084], [9.498, 5.675, 10.911], [5.31, 1.259, 7.067], [0.48, 10.253, 5.412], [3.224, 1.954, 10.183], [3.064, 2.584, 8.634], [1.554, 10.363, 9.853], [5.742, 9.452, 12.708], [2.675, 5.5, 9.269], [6.122, 7.921, 13.13], [1.39, 7.385, 13.548], [2.029, 10.273, 19.181], [5.618, 2.948, 18.843], [2.045, 9.396, 22.804], [0.468, 8.057, 20.844], [7.372, 9.755, 18.931], [7.722, 3.816, 13.56], [9.044, 9.396, 22.802], [3.989, 9.6, 18.756], [1.919, 6.64, 20.472], [3.796, 9.07, 24.616], [0.311, 9.053, 17.434], [2.307, 5.227, 18.885], [0.279, 0.34, 20.991], [2.041, 1.423, 22.602], [0.39, 4.431, 18.685], [0.361, 5.343, 21.056], [3.744, 5.529, 21.018], [5.544, 4.144, 22.802], [8.994, 4.985, 19.184], [9.045, 4.148, 22.805], [5.246, 6.83, 20.479], [5.644, 0.386, 18.91], [3.794, 1.377, 24.556], [0.293, 6.629, 24.567], [3.796, 0.009, 23.086], [0.281, 4.348, 16.791], [7.295, 6.628, 24.562], [2.046, 4.148, 22.801], [8.702, 8.334, 19.546], [7.487, 2.863, 20.412], [3.883, 0.283, 20.901], [5.578, 1.63, 20.482], [0.297, 3.818, 24.615], [5.877, 8.357, 19.317], [5.544, 7.923, 24.192], [0.294, 0.011, 23.087], [7.062, 4.422, 19.058], [7.293, 3.818, 24.617], [3.715, 2.764, 20.534], [0.294, 9.071, 24.615], [9.042, 1.424, 22.605], [5.272, 5.545, 18.887], [3.82, 3.925, 18.897], [3.968, 8.476, 17.162], [7.251, 4.435, 17.119], [9.11, 1.673, 20.546], [9.309, 6.624, 20.42], [9.044, 7.924, 24.193], [9.046, 6.675, 22.608], [3.796, 6.628, 24.564], [5.544, 2.672, 24.192], [5.542, 1.423, 22.606], [0.294, 1.378, 24.558], [2.062, 1.406, 20.398], [7.293, 9.069, 24.616], [3.441, 7.914, 19.97], [5.542, 6.671, 22.608], [9.14, 0.443, 18.937], [9.045, 2.672, 24.191], [2.044, 7.925, 24.196], [7.295, 0.311, 20.946], [7.188, 5.906, 20.752], [0.295, 5.263, 23.093], [5.546, 9.394, 22.8], [3.795, 5.261, 23.091], [7.295, 1.377, 24.563], [0.096, 9.386, 19.32], [7.295, 5.26, 23.09], [2.043, 6.675, 22.611], [2.045, 2.673, 24.188], [7.296, 0.011, 23.089], [3.794, 3.819, 24.616], [9.941, 10.456, 15.67], [5.535, 7.712, 14.583], [9.327, 5.178, 14.751], [1.8, 7.085, 16.822], [0.215, 2.751, 20.017], [0.35, 6.601, 18.901], [6.244, 7.18, 16.841], [3.789, 9.781, 14.834], [7.921, 2.541, 11.356], [9.586, 1.736, 13.16], [7.153, 1.315, 13.993], [5.583, 3.608, 11.073], [2.181, 3.678, 14.157], [6.236, 2.135, 16.325], [7.441, 9.638, 17.013], [1.391, 6.092, 14.5]]}, "structure_after_r2SCAN": {"cell_angstrom": [10.5, 10.5, 30.0], "elements": "Si O O O O Si Si O O O Si O Si O O Si Si O Si Si O O O O O O O Si O O Si O O O O O O O Si O Si Si O O Si O Si O O O O Si O O O O Si O O O Si O O Si O O Si O O Si Si Si O O O O Hf O O Hf Hf O O O O O Hf O O O O O Hf O O O Hf O O O O O O Hf O O Hf Hf Hf O O O O O Hf O O Hf Hf Hf O O Hf O O Hf O O O O Hf Hf O O Hf O Hf O Hf Hf O Hf Hf O Ba O Ba Ba O O Ba Ba O O O Ba Ba Ba O O", "tags": "1111101001001000110101010100110100111100100110101001001000011110010110111121112112111211121211222122111121221212211111122222212121221122221222221111111111111111", "positions_angstrom": [[3.779, 2.328, 16.824], [7.952, 7.806, 13.137], [1.922, 9.004, 14.136], [9.726, 9.788, 12.535], [2.769, 1.88, 15.654], [1.683, 9.349, 6.106], [9.234, 6.783, 9.821], [3.358, 4.165, 8.702], [4.925, 0.256, 5.863], [8.777, 8.064, 10.708], [9.61, 0.079, 6.29], [5.833, 0.377, 8.33], [0.213, 4.538, 11.064], [0.012, 7.313, 8.982], [5.95, 8.423, 5.534], [5.747, 9.278, 8.6], [8.95, 2.36, 10.077], [4.028, 4.95, 12.27], [7.364, 8.308, 6.378], [8.015, 2.509, 13.016], [2.105, 6.207, 7.949], [3.172, 2.85, 18.287], [8.967, 1.576, 6.112], [4.799, 1.086, 17.048], [4.511, 8.769, 7.655], [5.456, 9.093, 10.143], [7.072, 8.589, 7.961], [4.584, 9.181, 6.06], [9.604, 0.951, 10.548], [3.668, 10.389, 11.674], [1.116, 0.447, 8.411], [0.504, 4.118, 12.545], [8.209, 4.13, 6.802], [3.106, 8.949, 5.383], [10.625, 7.477, 12.726], [3.856, 6.314, 10.021], [10.162, 3.412, 9.99], [5.867, 1.156, 10.93], [8.014, 2.541, 7.034], [8.266, 6.064, 8.703], [9.273, 8.259, 12.258], [0.682, 6.831, 7.577], [0.907, 7.991, 6.499], [1.322, 1.045, 12.082], [5.308, 10.258, 11.303], [1.533, 2.036, 8.396], [10.191, 0.753, 12.05], [8.243, 2.182, 8.606], [1.525, 5.135, 10.306], [2.145, 10.183, 7.418], [6.48, 2.259, 6.626], [2.472, 0.693, 10.957], [10.131, 0.107, 7.848], [10.202, 5.732, 6.921], [4.691, 3.697, 16.581], [7.892, 6.78, 6.209], [8.597, 5.654, 7.153], [3.987, 2.076, 7.436], [8.492, 9.428, 5.97], [2.862, 7.435, 12.184], [4.042, 6.433, 11.673], [5.586, 6.988, 11.884], [9.546, 5.68, 10.942], [5.31, 1.259, 7.067], [0.48, 10.253, 5.412], [3.233, 1.976, 10.181], [3.064, 2.584, 8.634], [1.59, 10.379, 9.858], [5.954, 9.501, 12.599], [2.675, 5.5, 9.269], [6.272, 7.943, 13.017], [1.701, 7.628, 13.346], [3.099, 10.612, 18.939], [6.662, 3.317, 18.601], [3.152, 9.674, 22.487], [1.566, 8.336, 20.528], [8.468, 10.005, 18.591], [8.102, 3.883, 13.824], [10.15, 9.674, 22.485], [5.058, 9.96, 18.544], [3.004, 6.942, 20.146], [4.902, 9.347, 24.299], [1.516, 9.324, 17.165], [3.378, 5.579, 18.529], [1.335, 0.6, 20.688], [3.148, 1.701, 22.285], [1.494, 4.655, 18.43], [1.488, 5.623, 20.742], [4.847, 5.758, 20.655], [6.651, 4.422, 22.485], [10.101, 5.202, 18.934], [10.152, 4.426, 22.489], [6.331, 7.157, 20.172], [6.794, 0.711, 18.56], [4.901, 1.655, 24.24], [1.4, 6.907, 24.25], [4.903, 0.286, 22.769], [1.25, 4.492, 16.555], [8.402, 6.906, 24.245], [3.152, 4.425, 22.484], [9.803, 8.612, 19.243], [8.575, 3.127, 20.08], [5.026, 0.55, 20.579], [6.682, 1.914, 20.167], [1.404, 4.096, 24.298], [6.957, 8.664, 19.001], [6.651, 8.201, 23.875], [1.4, 0.288, 22.77], [8.148, 4.756, 18.784], [8.4, 4.096, 24.3], [4.786, 3.022, 20.285], [1.4, 9.349, 24.298], [10.149, 1.702, 22.288], [6.352, 5.901, 18.58], [4.896, 4.308, 18.754], [4.92, 8.852, 16.959], [8.287, 4.85, 16.851], [10.169, 1.918, 20.237], [10.406, 6.895, 20.1], [10.15, 8.202, 23.876], [10.152, 6.953, 22.291], [4.903, 6.905, 24.247], [6.651, 2.95, 23.875], [6.649, 1.701, 22.289], [1.401, 1.655, 24.242], [3.101, 1.732, 20.128], [8.399, 9.347, 24.3], [4.549, 8.227, 19.754], [6.649, 6.949, 22.292], [10.228, 0.715, 18.572], [10.151, 2.95, 23.874], [3.15, 8.203, 23.879], [8.402, 0.569, 20.624], [8.281, 6.212, 20.429], [1.402, 5.54, 22.776], [6.652, 9.672, 22.483], [4.902, 5.539, 22.774], [8.402, 1.654, 24.246], [1.188, 9.673, 19.032], [8.402, 5.537, 22.773], [3.15, 6.953, 22.294], [3.151, 2.95, 23.871], [8.402, 0.288, 22.772], [4.901, 4.096, 24.299], [10.831, 10.644, 15.549], [5.619, 7.716, 14.44], [9.846, 5.338, 14.761], [2.848, 7.284, 16.461], [1.28, 3.021, 19.827], [1.407, 6.864, 18.592], [7.078, 7.512, 16.455], [4.346, 10.192, 14.753], [7.993, 2.837, 11.321], [9.501, 1.719, 13.144], [6.821, 1.642, 13.621], [5.563, 3.557, 10.812], [2.57, 3.944, 14.094], [7.047, 2.556, 16.08], [8.553, 9.744, 16.679], [1.784, 6.369, 14.332]]}, "run_times": ["melt and quench of 2 cells with the learned potential PET-MAD, 64 runs (160 atoms): 2,282 to 7,462 s each on 4 vCPUs (AMD EPYC, Intel Xeon).", "r²SCAN relaxation, 126 runs (160 atoms): 100 to 864 s each on 16 vCPUs (AMD EPYC, Intel Xeon).", "HSE06 single point, 4 runs (160 atoms): 441 to 710 s each on 16 vCPUs (AMD EPYC, Intel Xeon)."]}